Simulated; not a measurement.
{"formula": "CaO", "space_group": "Fm-3m", "property": "sound speeds, the Debye temperature, and rough estimates of the thermal conductivity", "method": {"name": "Christoffel's equation for sound, starting from the crystal as relaxed in r²SCAN", "program": "dft", "run_in": "r²SCAN", "by_quantity": ["Debye temperature, longitudinal speed of sound, transverse speed of sound: r²SCAN, from the elastic constants"], "in_general": "The elastic constants, from strained cells in the ground state's own method, give the speeds and the Debye temperature. Cahill's model gives the conductivity of a glass, and Slack's formula a rough one for the crystal, with no scattering calculated and the anharmonicity guessed from Poisson's ratio. In our test on 51 measured crystals, with r²SCAN's elastic constants, Slack's was typically off by a factor of 2.6, either way. The ground state's own program gives the stresses. Our own scripts fit the elastic constants to them, and apply the published formulas."}, "values": {"longitudinal_sound_speed_of_a_polycrystal_in_km/s": 8.19, "shear_sound_speed_of_a_polycrystal_in_km/s": 4.93, "Debye_mean_of_the_sound_speeds_in_km/s": 5.45, "highest_sound_speed_in_any_direction_in_km/s": 8.29, "lowest_sound_speed_in_any_direction_in_km/s": 4.85, "acoustic_impedance_of_a_polycrystal_in_MRayl": 27.7, "Debye_temperature_from_the_elastic_constants_in_K": 677, "least_lattice_thermal_conductivity_at_300_K_by_Cahill's_model_in_W/(m_K)": 1.33, "lattice_thermal_conductivity_at_300_K_by_Slack's_formula_in_W/(m_K)": 78.4}, "structure": {"cell": {"a": 4.795}, "sites": [["Ca", "4a", 0, 0, 0], ["O", "4b", 0.5, 0.5, 0.5]], "relaxed_in": "r²SCAN", "starting_structure": "a measured one from the Crystallography Open Database"}, "notes_on_the_results": {"notes": ["Sound, from the elastic constants by the DFT code's r²SCAN: in a polycrystal 8.19 km/s lengthwise and 4.93 in shear, from a bulk modulus of 117 GPa, a shear modulus of 82.0 GPa and a density of 3.38 g/cm³. Its acoustic impedance is 27.7 MRayl.", "The three waves' speeds in km/s are 8.29, 4.85 and 4.85 along a. Over all directions they range from 4.85 to 8.29.", "Debye temperature: 677 K, from a mean speed of 5.45 km/s, which is over the single crystal's directions and weights the slowest waves most.", "Cahill's model gives 1.33 W/(m K) at 300 K for the conductivity that its lattice would have as a glass, which is roughly the least that it could have.", "Slack's formula gives 78 W/(m K) at 300 K, for 2 atoms in the primitive cell and a Grüneisen parameter of 1.35, which is only guessed from Poisson's ratio, 0.22. No scattering of phonons was calculated."]}, "run_times": {"this_calculation": ["r²SCAN relaxation in a fixed cell for the elastic constants, 2 runs (2 atoms, 9×9×9 k-mesh, 1 step): 2 to 8 s each on 4 vCPUs (Intel Xeon)."]}}